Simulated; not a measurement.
{"formula": "Ti2TeS2", "space_group": "P2_1/m", "property": "band gap", "method": {"name": "HSE06, without phonons or spin–orbit coupling, but for the values that name the coupling", "program": "dft", "known_error": "In our tests on 27 semiconductors to which it gave under 1 eV, HSE06 missed the measured gap by 0.2 eV on average."}, "notes": ["HSE06's band edges were sought on its k-mesh, at points where the ground state's bands lie at or near their edges, and where its own levels pointed to a narrower gap. So a place that symmetry doesn't fix is usually taken from those bands, and is only rough.", "The change that spin–orbit coupling makes to the gap is from HSE06 made self-consistent with it.", "The gap with the coupling is the one to compare with measurement.", "In our tests on 16 gaps under 4 eV, HSE06 with the coupling was 0.2 eV narrower than measured on average, and it can be 1 eV narrower in an ionic crystal.", "Coordinates of k are in the reciprocal axes of the conventional cell."], "caution": "Some of these results are doubtful; see the notes after them.", "structure": {"cell": {"a": 6.366, "b": 3.548, "c": 9.264, "beta": 104}, "sites": [["Ti", "2e", 0.1469, 0.25, 0.1905], ["Ti", "2e", 0.2797, 0.25, 0.5027], ["Te", "2e", 0.7377, 0.25, 0.0009], ["S", "2e", 0.5206, 0.25, 0.3374], ["S", "2e", 0.96, 0.25, 0.6472]], "relaxed_in": "r²SCAN", "starting_structure": "a calculated one from the Open Quantum Materials Database"}, "values": {"band_gap_eV": 0.27, "gap_type": "indirect", "valence_top_at": "Γ", "conduction_bottom_at": "near k = (0.05, 0, 0.33)", "least_direct_gap_eV": 0.31, "least_direct_gap_at": "Γ", "band_gap_with_spin_orbit_eV": 0.15, "least_direct_gap_with_spin_orbit_eV": 0.19}, "ground_state": {"method": "r²SCAN", "program": "dft", "energy_above_hull_meV_per_atom": 82, "band_gap_eV": 0.0, "band_gap_with_spin_orbit_eV": 0.0, "magnetic_order": "none"}, "notes_on_the_results": {"notes": ["At their nearest, the two edges' k-points lie 0.25 Å⁻¹ apart.", "In so narrow a gap the coupling may have inverted the bands, which this calculation doesn't check.", "The remaining notes are on the crystal's structure and ground state.", "The ground state's bands, in r²SCAN, touch or overlap only slightly, and that functional can close a real gap."]}, "run_times": {"this_property": ["HSE06 single point with band energies, 6 runs (10 atoms): from 23 s (80 k-points, bands at 8 k-points) to 38 s (80 k-points, bands at 5 k-points) on 16 vCPUs, summing to 3.1 min.", "HSE06 single point, 2 runs (10 atoms): 12 s (48 k-points) and 19 s (80 k-points) on 16 vCPUs.", "HSE06+SOC single point with band energies, 3 runs (10 atoms, 48 k-points): from 2.6 min (bands at 2 k-points) to 3.8 min (bands at 5 k-points) on 16 vCPUs (Intel Xeon), summing to 9.4 min.", "Together these used 3.5 vCPU-hours."]}}